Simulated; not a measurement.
{"formula": "C2H8Ag2ClN5O3S2", "space_group": "P-1", "property": "orbital make-up of the electronic states", "method": {"name": "r²SCAN+rVV10, with Löwdin's projections of the states", "program": "our DFT code", "known_error": "In our tests on 61 crystals, our DFT code and VASP agreed within 0.05 eV on a centre and 1 point on a share nine times in ten, but another choice of orbitals often changes a share by 10 to 60% of itself, and typically moves a centre by 0.1 eV, or by 0.3 for an early metal's d and 0.7 for a metal's p."}, "notes": ["Our DFT code projects the states on free atoms' orbitals, made orthogonal by Löwdin's method, and our own script averages over energy, so counts and shares are approximate.", "A shell's centre is the mean energy of the middle 80% of its filled states, over all its element's atoms, and its marks are the means around their 10% and 90% points. Its count includes its share of the bonds, so a formally empty shell has one too.", "Energies are from the valence-band top, and states are counted down to −12 eV. A shell may have gaps between its marks, so its centre is a mean and needn't be a level. Weight in a distant band can pull a mark far out, and the centre too.", "The shares of the highest filled and the lowest empty state are means over any states that are degenerate with them. Those within 0.3 eV can differ, since a flatter band nearby can outweigh that state.", "The rest of the states lies in shells that aren't named, such as most elements' outer s, or in no orbital, as between the atoms. Most metals' empty p shells aren't projected on, so their neighbours' counts and shares take in part of that weight.", "The remaining notes are on the crystal's structure and ground state.", "r²SCAN+rVV10 puts Cu's and Ag's filled d levels too high, so such a compound's gap is typically 0.6 to 1.1 eV too narrow, and can close."], "caution": "Some of these results are doubtful; see the notes after them.", "structure": {"cell": {"a": 6.396, "b": 7.456, "c": 11.606, "alpha": 86.06, "beta": 84.53, "gamma": 78.13}, "sites": [["Ag", "2i", 0.0173, 0.1255, 0.3415], ["Ag", "2i", 0.4455, 0.8456, 0.432], ["C", "2i", 0.467, 0.5799, 0.6902], ["C", "2i", 0.4803, 0.0503, 0.1586], ["O", "2i", 0.0092, 0.6089, 0.1407], ["O", "2i", 0.0261, 0.7847, 0.9836], ["O", "2i", 0.3117, 0.602, 0.0383], ["N", "2i", 0.1138, 0.6652, 0.0547], ["N", "2i", 0.3121, 0.9899, 0.8278], ["N", "2i", 0.3238, 0.4284, 0.332], ["N", "2i", 0.3927, 0.5256, 0.7937], ["N", "2i", 0.4048, 0.1806, 0.0818], ["H", "2i", 0.2077, 0.9278, 0.8802], ["H", "2i", 0.2366, 0.5186, 0.8101], ["H", "2i", 0.2189, 0.4897, 0.2736], ["H", "2i", 0.2489, 0.2027, 0.0637], ["H", "2i", 0.2538, 0.0885, 0.7681], ["H", "2i", 0.2648, 0.393, 0.4126], ["H", "2i", 0.4964, 0.4757, 0.8551], ["H", "2i", 0.506, 0.2547, 0.0366], ["S", "2i", 0.2902, 0.6524, 0.5842], ["S", "2i", 0.3078, 0.9243, 0.2373], ["Cl", "2i", 0.1507, 0.183, 0.5691]], "relaxed_in": "r²SCAN+rVV10", "starting_structure": "a measured one from the Crystallography Open Database"}, "values": {"filled_shells": {"Ag 4d": {"electrons_per_atom": 9.9, "centre_eV": -2.62, "lower_mark_eV": -3.8, "upper_mark_eV": -1.0}, "C 2p": {"electrons_per_atom": 1.9, "centre_eV": -6.6, "lower_mark_eV": -9.8, "upper_mark_eV": -4.5}, "O 2p": {"electrons_per_atom": 4.5, "centre_eV": -4.2, "lower_mark_eV": -9.5, "upper_mark_eV": -1.6}, "N 2p": {"electrons_per_atom": 3.6, "centre_eV": -6.68, "lower_mark_eV": -10.4, "upper_mark_eV": -1.7}, "H 1s": {"electrons_per_atom": 0.5, "centre_eV": -8.72, "lower_mark_eV": -11.2, "upper_mark_eV": -5.9}, "S 3p": {"electrons_per_atom": 4.4, "centre_eV": -2.7, "lower_mark_eV": -6.0, "upper_mark_eV": -0.4}, "Cl 3p": {"electrons_per_atom": 5.6, "centre_eV": -2.39, "lower_mark_eV": -3.8, "upper_mark_eV": -0.6}}, "shares_within_0.3_eV_of_the_valence_band_top_percent": {"S 3p": 33, "Ag 4d": 32, "Cl 3p": 19, "N 2p": 7, "C 2p": 1, "the rest": 7}, "shares_within_0.3_eV_of_the_conduction_band_bottom_percent": {"O 2p": 48, "N 2p": 36, "C 2p": 3, "H 1s": 2, "S 3p": 1, "the rest": 9}, "shares_of_the_highest_filled_state_percent": {"S 3p": 34, "Ag 4d": 31, "Cl 3p": 18, "N 2p": 7, "C 2p": 1, "the rest": 9}, "shares_of_the_lowest_empty_state_percent": {"O 2p": 43, "N 2p": 35, "C 2p": 7, "H 1s": 1, "S 3p": 1, "Cl 3p": 1, "the rest": 11}}, "ground_state": {"method": "r²SCAN+rVV10", "program": "our DFT code", "energy_above_hull_meV_per_atom": 242, "magnetic_order": "none"}, "notes_on_the_results": {"notes": ["What a shell has below the lowest energy that is counted, as in the 2s bands of N, O and F, is left out, so its count can be short. That limit may run through a band here, so the marks and centres of N 2p and H 1s may depend on it."]}, "run_times": {"this_property": ["Our DFT code, r²SCAN+rVV10 single point with density of states (46 atoms, 48 k-points, 360-point k-mesh for the density of states): 2.2 min on 16 vCPUs (AMD EPYC)."]}}